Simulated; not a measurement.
{"material": "amorphous SiO₂/largely crystalline HfO₂ with an oxide layer of 50% Al and 50% Po", "family": "dipole layers between amorphous silica and largely crystalline hafnia", "design": {"dopant": "Al", "codopant": "Po", "share": 50}, "added_cations_1e14_per_cm2": {"Al": 3.63, "Po": 3.63}, "method": "Learned potentials made this structure. NEP89 quenched the two films, and PET-MAD relaxed them, and then, with every mass set to 25 u, melted the middle of the stack at 5000 K, held it at 3200 K for 4.5 ps, cooled it to 1400 K in 9 ps and then to 100 K, and relaxed it. r²SCAN at 500 eV (PAW, Γ point, dipole correction) then relaxed it for up to 12 steps, towards 0.12 eV/Å. Atoms tagged 0 stayed where the potentials put them, and those tagged 2 moved as one body. The undoped stacks' and crystalline oxides' values were calculated beforehand in the DFT code, with the same PAW files. A threshold shift is the vacuum step of a blank, which is the same stack with a layer of HfO₂, less this stack's.", "check_against_measurements": "This method missed its check: for six elements, differences between mean shifts were 0.32 V off, where 0.25 was allowed and predicting no change gives 0.44. That supports a large change's direction, and not its size. The other quantities are unchecked. Measured with Al alone, in other stacks: +40 mV for each 10¹⁴/cm² (Suarez-Segovia et al., IEEE Electron Device Letters), and +0.12 V for 0.56 nm of its oxide (Zheng et al., IEEE Transactions on Electron Devices, 2022). No measured shift was compared for Po.", "limits": "There is no silicon channel, gate metal or fixed charge, and the layer was put at the interface by hand. The potentials have no explicit long-range electrostatics. PET-MAD's energies favour large dipoles more than r²SCAN's do, so it probably exaggerates differences between layers. The slab's free faces can set its gap. The melt's height is fixed by an assumed volume for each oxide, which the added thickness mostly repeats.", "note": "This is one small glass. Its step scatters from glass to glass by 0.6 to 1.2 V, depending on the layer, so only the mean of many is a prediction. A state's shares are as the DFT code divides it among the atoms, and another division would give other shares.", "zero_of_the_shifts": "The blank only adds HfO₂ to HfO₂, which should shift nothing, yet its vacuum step lies 0.26 ± 0.05 V from that of the stack with no layer, for an unknown cause. So the zero of these shifts is unsure by about that much, and those from the blank were mostly more negative than the measured ones.", "threshold_shift_of_all_cells_V": {"mean": -0.625, "standard_error": 0.078, "cells": 123, "mean_from_the_stack_with_no_layer": -0.358}, "r2SCAN": {"vacuum_step_hafnia_less_silica_eV": -0.561, "slab_gap_eV": 3.132, "highest_filled_state_shares": {"O": 0.95, "Si": 0.0, "Hf": 0.04, "Al": 0.0, "Po": 0.0}, "lowest_empty_state_shares": {"O": 0.47, "Si": 0.04, "Hf": 0.01, "Al": 0.0, "Po": 0.48}, "threshold_shift_V": -1.027, "largest_force_left_eV_per_angstrom": 0.016, "dopants": {"Al": {"effective_coordination_number": 4.26, "oxygen_bond_angstrom": 1.796, "share_of_its_oxygens_on_Si": 0.06, "share_of_its_oxygens_on_Hf": 0.83}, "Po": {"effective_coordination_number": 3.5, "oxygen_bond_angstrom": 2.066, "share_of_its_oxygens_on_Si": 0.29, "share_of_its_oxygens_on_Hf": 0.64}}, "Si_O_Si_bridges": 44, "oxygens_on_one_Si": 8, "O_O_bonds": 0}, "structure_from_the_learned_potentials": {"cell_angstrom": [10.5, 10.5, 29.0], "elements": "O Si O O Si O O O O O O O Si Si O O Si Si O O Si O O O O O O Si Si O Si Si O Si Si Si O Si O O O Si Si O O O O O Si Si O O Si Si O O O O O O Si O O O O Si O O O O Si O O O O Hf O O Hf O O O O O O O Hf O O O O O O Hf O O O O Hf O O O Hf Hf O O Hf Hf O O O O O O O O Hf O Hf O Hf Hf O Hf O Hf O Hf O Hf Hf O Hf O O Hf O Hf Hf O O Hf O Hf Al O O Al O O Al O O Po Po O O O O Po O O Po Al O O", "tags": "1110101000100111000001001001111110110001010111110001001000010100101100101222221122111122212121221122121111222111111212221222212121112121222112111111111111111111111111", "positions_angstrom": [[4.758, 3.596, 10.121], [1.779, 8.696, 12.116], [0.176, 1.61, 10.11], [10.174, 3.996, 5.198], [9.81, 2.748, 12.926], [6.128, 1.006, 5.676], [5.838, 1.225, 10.256], [4.032, 7.667, 8.3], [0.287, 7.834, 7.514], [8.171, 8.088, 7.864], [5.778, 10.216, 12.505], [9.475, 1.37, 5.59], [5.433, 10.312, 6.571], [3.406, 4.275, 9.545], [9.791, 8.282, 9.808], [9.085, 10.205, 11.268], [9.619, 8.668, 8.264], [2.504, 10.096, 6.832], [2.319, 4.42, 5.577], [2.261, 8.677, 6.03], [0.765, 8.012, 5.97], [6.862, 6.907, 9.913], [1.303, 0.606, 6.459], [10.314, 9.224, 5.359], [8.124, 7.854, 11.954], [5.412, 8.695, 6.253], [7.575, 3.194, 5.5], [4.858, 2.82, 11.546], [4.988, 0.194, 11.222], [3.28, 5.675, 10.447], [6.972, 6.792, 11.514], [9.168, 1.143, 10.562], [10.219, 4.196, 9.782], [4.936, 7.294, 6.996], [7.154, 4.083, 13.019], [0.687, 3.118, 10.492], [6.409, 2.52, 7.803], [6.594, 1.3, 8.864], [6.242, 6.45, 7.443], [3.987, 1.421, 11.665], [8.523, 5.543, 8.422], [9.401, 8.641, 11.336], [10.264, 0.127, 6.243], [8.15, 1.273, 9.323], [0.543, 3.444, 12.079], [2.59, 7.586, 13.016], [7.419, 5.327, 12.004], [5.468, 7.1, 12.101], [9.132, 2.937, 5.907], [0.816, 5.0, 5.831], [6.099, 10.469, 8.053], [2.266, 8.413, 10.554], [6.217, 2.586, 6.177], [9.75, 4.507, 8.296], [4.046, 3.669, 12.709], [9.269, 3.171, 7.511], [0.504, 5.069, 7.429], [4.152, 6.164, 6.119], [0.719, 6.55, 5.266], [4.505, 9.506, 10.247], [3.755, 4.588, 6.35], [6.427, 9.381, 15.017], [2.544, 9.824, 8.424], [3.454, 4.271, 7.913], [0.192, 8.295, 12.229], [7.463, 6.754, 8.435], [6.378, 2.921, 12.141], [8.839, 2.124, 11.785], [3.888, 0.28, 6.43], [4.923, 3.544, 5.851], [3.346, 8.777, 9.376], [9.679, 10.195, 7.706], [3.723, 0.658, 20.26], [2.697, 2.399, 21.782], [10.471, 2.391, 21.976], [4.101, 7.64, 22.272], [2.729, 0.642, 23.733], [7.981, 0.643, 23.733], [10.438, 4.337, 18.268], [3.847, 7.648, 20.068], [10.465, 5.887, 21.981], [7.975, 4.142, 23.747], [1.276, 6.229, 17.898], [6.172, 4.422, 14.242], [4.32, 2.21, 18.418], [2.316, 5.466, 15.423], [9.348, 4.138, 22.272], [2.725, 4.139, 23.742], [0.29, 0.636, 23.791], [9.395, 9.055, 18.191], [2.689, 5.885, 21.784], [4.045, 0.856, 14.493], [7.938, 5.885, 21.786], [7.738, 5.913, 19.635], [7.948, 2.401, 21.786], [10.472, 9.386, 21.973], [8.824, 0.227, 16.351], [6.431, 5.914, 18.048], [1.439, 2.39, 23.364], [7.978, 7.638, 23.737], [1.314, 7.594, 20.085], [5.537, 7.645, 23.802], [1.937, 0.998, 14.359], [5.112, 7.564, 18.366], [9.582, 4.219, 16.45], [6.643, 4.048, 19.853], [4.101, 4.142, 22.271], [6.69, 2.393, 23.369], [5.218, 9.39, 21.98], [1.784, 3.344, 17.656], [9.153, 4.04, 19.937], [1.325, 4.224, 19.89], [6.584, 7.684, 19.899], [3.888, 4.112, 20.108], [6.385, 1.724, 14.82], [0.287, 7.639, 23.796], [5.236, 4.164, 18.371], [5.541, 0.642, 23.794], [9.353, 7.636, 22.269], [5.534, 4.142, 23.8], [7.852, 9.353, 19.646], [4.107, 0.644, 22.268], [2.726, 7.638, 23.739], [6.685, 5.891, 23.372], [5.222, 2.394, 21.979], [7.951, 2.332, 19.565], [5.214, 5.893, 21.985], [2.549, 9.362, 19.641], [2.696, 9.389, 21.783], [2.492, 5.902, 19.72], [0.163, 0.182, 17.686], [4.248, 9.561, 18.441], [1.438, 9.386, 23.364], [8.65, 3.697, 13.629], [7.948, 9.389, 21.784], [2.573, 2.514, 19.552], [0.284, 4.137, 23.798], [9.358, 0.638, 22.266], [6.688, 9.39, 23.366], [6.593, 0.626, 19.424], [9.115, 7.72, 20.223], [1.434, 5.886, 23.368], [9.571, 2.132, 18.008], [4.766, 2.925, 14.665], [10.446, 7.616, 18.895], [0.015, 1.787, 13.987], [1.218, 0.308, 16.041], [2.616, 3.93, 16.233], [4.42, 3.866, 16.396], [2.59, 2.844, 14.871], [5.674, 0.206, 14.186], [1.309, 8.902, 18.014], [9.031, 0.588, 20.129], [2.057, 7.299, 16.203], [3.793, 5.957, 12.472], [9.398, 6.137, 18.435], [3.95, 7.688, 16.564], [1.455, 0.749, 19.165], [2.178, 3.308, 9.949], [8.426, 2.554, 16.133], [7.07, 2.903, 17.666], [1.96, 10.126, 12.824], [7.992, 8.896, 16.115], [4.914, 0.628, 18.943], [6.801, 8.872, 17.733], [3.956, 5.802, 18.328]]}, "structure_after_r2SCAN": {"cell_angstrom": [10.5, 10.5, 29.0], "elements": "O Si O O Si O O O O O O O Si Si O O Si Si O O Si O O O O O O Si Si O Si Si O Si Si Si O Si O O O Si Si O O O O O Si Si O O Si Si O O O O O O Si O O O O Si O O O O Si O O O O Hf O O Hf O O O O O O O Hf O O O O O O Hf O O O O Hf O O O Hf Hf O O Hf Hf O O O O O O O O Hf O Hf O Hf Hf O Hf O Hf O Hf O Hf Hf O Hf O O Hf O Hf Hf O O Hf O Hf Al O O Al O O Al O O Po Po O O O O Po O O Po Al O O", "tags": "1110101000100111000001001001111110110001010111110001001000010100101100101222221122111122212121221122121111222111111212221222212121112121222112111111111111111111111111", "positions_angstrom": [[4.77, 3.596, 10.087], [1.765, 8.608, 12.065], [0.186, 1.572, 10.078], [10.174, 3.996, 5.198], [9.835, 2.699, 12.898], [6.128, 1.006, 5.676], [5.8, 1.244, 10.242], [4.032, 7.667, 8.3], [0.287, 7.834, 7.514], [8.171, 8.088, 7.864], [5.78, 10.145, 12.443], [9.475, 1.37, 5.59], [5.433, 10.312, 6.571], [3.4, 4.259, 9.535], [9.779, 8.269, 9.803], [9.112, 10.181, 11.274], [9.619, 8.668, 8.264], [2.504, 10.096, 6.832], [2.319, 4.42, 5.577], [2.261, 8.677, 6.03], [0.765, 8.012, 5.97], [6.86, 6.881, 9.916], [1.303, 0.606, 6.459], [10.314, 9.224, 5.359], [8.101, 7.846, 11.949], [5.412, 8.695, 6.253], [7.575, 3.194, 5.5], [4.902, 2.802, 11.494], [4.969, 0.179, 11.203], [3.257, 5.64, 10.445], [6.957, 6.772, 11.519], [9.186, 1.107, 10.544], [10.229, 4.171, 9.776], [4.936, 7.294, 6.996], [7.18, 4.041, 13.016], [0.699, 3.078, 10.466], [6.409, 2.52, 7.803], [6.594, 1.3, 8.864], [6.242, 6.45, 7.443], [4.004, 1.422, 11.691], [8.523, 5.543, 8.422], [9.39, 8.609, 11.332], [10.264, 0.127, 6.243], [8.14, 1.231, 9.328], [0.57, 3.391, 12.06], [2.554, 7.507, 12.984], [7.419, 5.32, 12.04], [5.447, 7.035, 12.093], [9.132, 2.937, 5.907], [0.816, 5.0, 5.831], [6.099, 10.469, 8.053], [2.258, 8.321, 10.512], [6.217, 2.586, 6.177], [9.75, 4.507, 8.296], [4.11, 3.683, 12.657], [9.269, 3.171, 7.511], [0.504, 5.069, 7.429], [4.152, 6.164, 6.119], [0.719, 6.55, 5.266], [4.465, 9.51, 10.228], [3.755, 4.588, 6.35], [6.405, 9.15, 14.883], [2.544, 9.824, 8.424], [3.454, 4.271, 7.913], [0.18, 8.22, 12.205], [7.463, 6.754, 8.435], [6.417, 2.905, 12.094], [8.859, 2.105, 11.746], [3.888, 0.28, 6.43], [4.923, 3.544, 5.851], [3.328, 8.755, 9.358], [9.679, 10.195, 7.706], [3.66, 0.438, 20.104], [2.616, 2.169, 21.636], [10.39, 2.161, 21.83], [4.02, 7.41, 22.126], [2.648, 0.412, 23.586], [7.9, 0.413, 23.587], [10.384, 4.104, 18.127], [3.772, 7.421, 19.915], [10.384, 5.657, 21.835], [7.894, 3.912, 23.601], [1.245, 6.012, 17.731], [6.214, 4.279, 14.271], [4.265, 1.988, 18.274], [2.338, 5.311, 15.25], [9.267, 3.908, 22.126], [2.644, 3.909, 23.596], [0.209, 0.406, 23.645], [9.34, 8.823, 18.046], [2.607, 5.655, 21.638], [4.016, 0.665, 14.471], [7.857, 5.655, 21.64], [7.688, 5.686, 19.498], [7.866, 2.171, 21.64], [10.39, 9.156, 21.827], [8.782, 0.014, 16.223], [6.391, 5.688, 17.914], [1.357, 2.16, 23.218], [7.896, 7.408, 23.591], [1.241, 7.366, 19.937], [5.455, 7.415, 23.656], [1.922, 0.854, 14.295], [5.058, 7.338, 18.235], [9.54, 4.0, 16.302], [6.578, 3.826, 19.737], [4.02, 3.912, 22.125], [6.608, 2.163, 23.223], [5.136, 9.16, 21.834], [1.746, 3.148, 17.487], [9.083, 3.818, 19.783], [1.257, 3.996, 19.736], [6.515, 7.461, 19.758], [3.817, 3.889, 19.958], [6.36, 1.55, 14.736], [0.205, 7.409, 23.65], [5.19, 3.946, 18.258], [5.46, 0.412, 23.648], [9.272, 7.406, 22.123], [5.453, 3.912, 23.654], [7.782, 9.13, 19.512], [4.026, 0.413, 22.122], [2.644, 7.408, 23.593], [6.604, 5.661, 23.226], [5.141, 2.164, 21.833], [7.887, 2.104, 19.436], [5.133, 5.663, 21.839], [2.491, 9.14, 19.503], [2.614, 9.159, 21.637], [2.429, 5.678, 19.578], [0.097, -0.03, 17.574], [4.194, 9.336, 18.313], [1.356, 9.156, 23.218], [8.682, 3.65, 13.592], [7.866, 9.159, 21.638], [2.52, 2.289, 19.412], [0.202, 3.907, 23.652], [9.277, 0.408, 22.12], [6.606, 9.16, 23.22], [6.532, 0.409, 19.271], [9.04, 7.488, 20.069], [1.352, 5.656, 23.222], [9.53, 1.922, 17.88], [4.762, 2.768, 14.563], [10.378, 7.395, 18.759], [-0.004, 1.689, 13.939], [1.183, 0.117, 15.934], [2.585, 3.776, 16.089], [4.384, 3.669, 16.278], [2.585, 2.704, 14.706], [5.643, 0.025, 14.15], [1.262, 8.691, 17.865], [8.97, 0.354, 19.969], [2.031, 7.103, 16.093], [3.775, 5.909, 12.448], [9.357, 5.906, 18.29], [3.912, 7.497, 16.416], [1.386, 0.536, 19.041], [2.193, 3.263, 9.93], [8.379, 2.352, 16.02], [7.025, 2.688, 17.534], [1.96, 10.064, 12.701], [7.938, 8.688, 16.005], [4.854, 0.406, 18.79], [6.742, 8.678, 17.59], [3.902, 5.585, 18.18]]}, "run_times": ["melt and quench of 2 cells with the learned potential PET-MAD, 64 runs (166 atoms): 2,505 to 5,119 s each on 4 vCPUs (AMD EPYC, Intel Xeon).", "r²SCAN relaxation, 127 runs (166 atoms): 404 to 3,787 s each on 16 vCPUs (AMD EPYC, Intel Xeon).", "HSE06 single point, 4 runs (166 atoms): 652 to 1,815 s each on 16 vCPUs (AMD EPYC, Intel Xeon)."]}